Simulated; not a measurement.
{"formula": "Ca2Cu15Ag2", "space_group": "R-3m", "property": "plasma frequency and Fermi velocity", "method": {"name": "r²SCAN", "program": "The DFT code and BoltzTraP2 26.3.1", "known_error": "In our tests on 28 metals, its plasma frequencies missed the measured ones by 13% in the median and were mostly too high, most of all in the magnets Fe and FeSn, at 1.7 and 2.6 times the measured."}, "notes": ["BoltzTraP2 interpolated the bands from 13720 irreducible k-points. The sums over the Fermi surface are at 300 K, without spin–orbit coupling. The plasma frequency is Drude's, unscreened. All electrons are taken to have one mean free path λ, which isn't calculated. Correlations that make electrons heavier are left out."], "values": {"plasma_frequency_eV": 5.58, "rms_fermi_velocity_1e5_m_per_s": 7.44, "resistivity_times_mean_free_path_1e-16_ohm_m2": 12.5, "lowest_plasma_frequency_eV": 5.18, "highest_plasma_frequency_eV": 6.31, "resistivity_times_mean_free_path_along_best_axis_1e-16_ohm_m2": 10.4, "resistivity_times_mean_free_path_along_worst_axis_1e-16_ohm_m2": 13.9}, "structure": {"cell": {"a": 8.646, "c": 12.411}, "sites": [["Ca", "6c", 0, 0, 0.347], ["Cu", "9d", 0.5, 0, 0.5], ["Cu", "18f", 0.3009, 0, 0], ["Cu", "18h", 0.1656, 0.8344, 0.489], ["Ag", "6c", 0, 0, 0.1051]], "relaxed_in": "r²SCAN", "starting_structure": "a calculated one from the Alexandria database"}, "ground_state": {"method": "r²SCAN", "program": "dft", "energy_above_hull_meV_per_atom": 33, "magnetic_order": "none"}, "notes_on_the_results": {"notes": ["The plasma frequency is 5.18 eV in the ab plane and 6.31 along c, with a root mean square of 5.58. On their own k-mesh, these sums have 0.30 states per eV and atom at the Fermi level.", "The resistivity times λ is 13.9 × 10⁻¹⁶ Ω m² in the ab plane and 10.4 along c, with a harmonic mean of 12.5."]}, "run_times": {"this_property": ["r²SCAN single point with band energies, 55 runs (19 atoms, 175 k-points): from 15 s (bands at 44 k-points) to 7.3 min (bands at 473 k-points) on 16 vCPUs (Intel Xeon), summing to 97 min.", "BoltzTraP2, band interpolation and Boltzmann transport, 5 runs (19 atoms, 7 bands): from 6 s (44 irreducible k-points) to 24 s (1,782 irreducible k-points) on 4 vCPUs (AMD EPYC), summing to 58 s.", "BoltzTraP2, band interpolation and Boltzmann transport, 2 runs (19 atoms, 7 bands): 1.7 min (4,925 irreducible k-points) and 13 min (13,720 irreducible k-points) on 32 vCPUs (AMD EPYC).", "Together these used 34 vCPU-hours."]}}